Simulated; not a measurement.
{"formula": "Ga3AlSb4", "space_group": "P-43m", "property": "vacancy", "of": {"defect": "Al vacancy", "charge": 0}, "method": {"name": "r²SCAN+rVV10 supercell, relaxed in a fixed cell", "program": "dft", "known_error": "In 25 pure metals the vacancy's energy was 0.3 eV from the measured one on average and up to 1.1 eV off, and five vacancies other than O's in compounds with a gap were 0.2 to 1.1 eV too low; no alloy or metallic compound was checked, and of magnetic compounds only two oxides, whose O vacancies were 0.3 and 0.9 eV too high."}, "notes": ["It is in a supercell of 64 atoms that repeats every 12.2 Å.", "In the compound the chemical potential of Al is at most its element's, and wherever it is lower, the vacancy costs less by as much.", "The search can miss a lower form, in which a neighbouring anion moves into the empty site. Our studies of charges, which also began from that form, put 8 of 47 such vacancies 0.3 to 1.2 eV lower when neutral.", "This functional tends to spread holes that may really be localised, with a distortion and a deep level, and no starting structure was made to localise a single one.", "Only the neutral defect was calculated, though in a crystal with a gap a charged one may cost less.", "The values leave out spin–orbit coupling.", "The remaining notes are on the crystal's structure and ground state.", "Without spin–orbit coupling, a narrow gap in r²SCAN+rVV10 of a compound of Sb, Te, Hg or Tl can be too wide as well as too narrow.", "With spin–orbit coupling a gap in r²SCAN+rVV10 is usually too narrow, so it needn't be nearer the real one than the gap without."], "caution": "Some of these results are doubtful; see the notes after them.", "structure": {"cell": {"a": 6.119}, "sites": [["Ga", "3c", 0, 0.5, 0.5], ["Al", "1a", 0, 0, 0], ["Sb", "4e", 0.2507, 0.2507, 0.2507]], "relaxed_in": "r²SCAN+rVV10", "starting_structure": "an ordered model of a disordered alloy, made by putting other elements into a structure from the Materials Project or the Crystallography Open Database and relaxing it with the learned potential PET-OMat"}, "values": {"formation_energy_with_its_atom_put_in_its_element_eV": 2.37, "the_same_with_no_atom_moved_eV": 2.96, "element_as": "fcc Al (space group Fm-3m)", "change_of_net_moment_muB": null}, "ground_state": {"method": "r²SCAN+rVV10", "program": "dft", "energy_above_hull_meV_per_atom": 2, "magnetic_order": "none"}, "notes_on_the_results": {"notes": ["Relaxing moves the nearest atoms: 4 Sb by 0.32 Å inwards.", "It has no moment in this cell, where both spins share an odd number of electrons equally, though a lone vacancy would have at least one unpaired. The crystal's gap in r²SCAN+rVV10 is 0.72 eV, and the vacancy leaves 3.0 holes in the valence band or near it. Electrons or holes crowd the band of so small a cell, and an estimate of that, 0.18 eV, has been taken off the energy. Even so, the vacancy's energy can lie 0.5 eV from a lone one's.", "A learned potential (PET-OMat) gave DFT its first guess, and found no other low minimum by pushing the atoms around this vacancy. From the undistorted crystal, DFT reached the same energy. A further starting structure for DFT had a new bond between two of the vacancy's anions. That gave no clearly lower form."]}, "run_times": {"this_property": ["The learned potential PET-OMat, relaxations of a supercell with a vacancy (63 atoms, 1 defect position): 23 s on 16 vCPUs (Intel Xeon).", "r²SCAN+rVV10 relaxation in a fixed cell, 4 runs (2×2×2 k-mesh): from 29 s (64 atoms, 4 steps) to 75 s (63 atoms, 9 steps) on 16 vCPUs (AMD EPYC), summing to 2.9 min.", "r²SCAN+rVV10 single point, 8 runs (63 atoms): from 21 s (2×2×2 k-mesh) to 79 s (2×2×2 k-mesh, spin-polarised) on 16 vCPUs (AMD EPYC), summing to 6.3 min.", "r²SCAN+rVV10 single point, 2 runs (8 atoms): 6 s (4×4×4 k-mesh) and 10 s (6×6×6 k-mesh) on 4 vCPUs (AMD EPYC).", "Together these used 2.6 vCPU-hours.", "Its runs, timed or not, include those on the perfect crystal, but not any shared ones behind its element's energy."]}}